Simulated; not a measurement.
{"formula": "LiNb3O8", "space_group": "C2/c", "property": "lattice thermal conductivity", "of": {"temperature_K": 600}, "method": {"name": "the phonons' Boltzmann equation with three-phonon, four-phonon and isotope scattering, and wave-like tunnelling between branches, on forces from r²SCAN", "program": "The DFT code, phono3py 4.13 and FourPhonon 1.3, with our own scripts for the force constants", "known_error": "In our tests near 300 K, some in PBEsol, crystals that were too anharmonic for this method or had imaginary modes came out at 0.3 to 4 times the measured value."}, "notes": ["The crystal is taken as perfectly ordered, and any mixing of its elements on one kind of site, as in a solid solution, would usually lower the conductivity, and greatly if their masses differ widely.", "An element's sites are numbered in the order in which the structure lists them.", "Wavevectors q are in the reciprocal axes of the conventional cell.", "The remaining notes are on the crystal's structure and ground state.", "In a wide-gap oxide of Ti, V, Nb, Ta, Mo or W, the gap in r²SCAN is typically 0 to 15% below the measured edge of absorption, by our tests."], "caution": "Some of these results are doubtful; see the notes after them.", "structure": {"cell": {"a": 9.47, "b": 11.601, "c": 5.021, "beta": 90.96}, "sites": [["Li", "4e", 0, 0.1607, 0.25], ["Nb", "4e", 0, 0.6622, 0.25], ["Nb", "8f", 0.237, 0.0908, 0.7494], ["O", "8f", 0.1154, 0.197, 0.6016], ["O", "8f", 0.1182, 0.3202, 0.074], ["O", "8f", 0.1311, 0.4363, 0.5779], ["O", "8f", 0.1469, 0.0493, 0.0656]], "relaxed_in": "r²SCAN", "starting_structure": "a guess, made by putting other elements into another crystal's structure, and relaxing or resizing it with learned potentials"}, "values": {"conductivity_W_per_m_K": null}, "ground_state": {"method": "r²SCAN", "program": "dft", "energy_above_hull_meV_per_atom": 0, "magnetic_order": "none"}, "notes_on_the_results": {"notes": ["The conductivity isn't settled, since at 600 K the calculated widths of its phonons are on average 11.6% of their frequencies, and we trust this perturbation theory only up to 8%. Without four-phonon scattering, whose calculated rates are unsure once they are so high, the mean width would be 6.4%. The fitted force constants give no imaginary phonon.", "The solution itself came to 1.73 W/(m K), as a mean over directions. That and the figures below may be far off, and count as no values. In our tests, crystals that were too anharmonic mostly came out at 0.4 to 0.9 times their measured conductivities, but CuI at 4 times. The force constants were fitted to the forces in 70 randomly displaced supercells, with Born charges found by perturbation theory with r²SCAN.", "By direction, the solution came to 1.73 W/(m K) along a, 1.46 along b and 2.00 along c, and its principal values are 1.46, 1.64 and 2.08. The lowest lies along b.", "The heat capacity is 3.32 MJ/(m³ K). In displacements as large as classical thermal motion's, the cubic forces are 20% of the harmonic ones. The strongest bonds set that figure, which says little of a loosely held atom. Over all the modes, most of which carry little heat, the phonons' widths are on average 11.6% of their frequencies, and would be 6.4% without four-phonon scattering. Four-phonon collisions make 21% of the scattering of those that carry the heat.", "Half of the heat is carried by phonons below 61 cm⁻¹, and nine tenths below 305, in a spectrum that reaches 904. Half is carried by free paths of over 7.1 nm, in modes that hold 0.51% of the heat capacity. Half is carried by phonons that are faster than 2.9 km/s, and half by those that live longer than 2.0 ps. These medians follow whichever modes still carry the heat, so more scattering can raise them.", "By frequency, in steps of 50 cm⁻¹ from zero, the shares of the heat are 40, 32, 10, 4, 2, 2, 2, 2, 1 and 1%, with 4% above 500. By branch, counted from the lowest at each wavevector, the first 6 carry 25, 23, 20, 5, 3 and 2%, and the other 66 together 22%.", "These are the 8 modes with the largest shares of the heat on this mesh of 270 wavevectors, each with its number of equivalent wavevectors, its frequency, speed and lifetime, and their joint share: branch 3 at q = (1/5, 0, 0), ×2, 44 cm⁻¹, 5.9 km/s, 6.0 ps, 4.3%; branch 1 at q = (1/5, 1/3, 0), ×4, 35 cm⁻¹, 2.9 km/s, 8.4 ps, 3.2%; branch 3 at q = (0, 0, 1/9), ×2, 47 cm⁻¹, 6.0 km/s, 4.0 ps, 3.2%; branch 2 at q = (1/5, 0, −1/9), ×2, 36 cm⁻¹, 3.1 km/s, 13 ps, 2.4%; branch 2 at q = (0, 1/3, 0), ×2, 35 cm⁻¹, 3.3 km/s, 7.2 ps, 2.4%; branch 3 at q = (0, 1/3, 0), ×2, 54 cm⁻¹, 5.4 km/s, 2.6 ps, 2.3%; branch 1 at q = (0, 0, 1/9), ×2, 25 cm⁻¹, 3.4 km/s, 8.7 ps, 2.2%; branch 1 at q = (1/5, 0, 1/9), ×2, 32 cm⁻¹, 3.1 km/s, 12 ps, 2.1%. The modes nearest Γ also stand for the longer waves that the mesh misses, so their shares, and those of the lowest frequencies, depend on the mesh. The four-phonon rates are sampled at random, so the lifetime and share of a mode that is scattered mostly that way can be far off.", "It would be 16% higher without four-phonon scattering, the same with one isotope of each element, and the same by relaxation times, which treat every collision as resisting the flow. Tunnelling between modes gives 52% of it, or 0.90 W/(m K), which is left out of the shares of the heat above. Our own correction for the longest sound waves, which phono3py's mesh samples poorly, gives 8% of the conductivity. In grains of 100 nm, whose walls scatter every phonon, it is 1.64 W/(m K), or 95% as much. Of the heat in those grains, tunnelling aside, half is carried below 66 cm⁻¹ and nine tenths below 336, and the lowest three branches carry 64%. With the bulk crystal's tunnelling, the conductivity within such a grain is 1.63 W/(m K) along a, 1.39 along b and 1.90 along c. Tunnelling isn't calculated again for the mean values without four-phonon scattering, with one isotope of each element and in grains, but is held at 0.90 W/(m K).", "By the fitted force constants, the lowest optical mode at Γ is 73 cm⁻¹, with 93% of its kinetic energy on Nb (68% on Nb2 and 24% on Nb1); and the lowest mode of the waves that double the cell, at q = (1/2, 1/2, 0), is 55 cm⁻¹, with 74% of its kinetic energy on Nb (48% on Nb2 and 26% on Nb1) and 25% on O.", "At 600 K its phonons are strongly damped. Heat then also shifts their frequencies, which is left out, and can change the value by a third or more.", "A separate calculation of its harmonic spectrum, by frozen waves, found no imaginary mode at its own wavevectors."]}, "run_times": {"this_property": ["Drawing of randomly displaced supercells: 3 s on 4 vCPUs (Intel Xeon).", "r²SCAN single point, 68 runs: from 7 s (120 atoms, 2 k-points) to 29 s (120 atoms, 2×2×2 k-mesh) on 16 vCPUs (AMD EPYC), summing to 18 min.", "r²SCAN single point, 6 runs (72 atoms, 4 k-points): 19 to 21 s each on 4 vCPUs (AMD EPYC), summing to 2.0 min.", "r²SCAN DFPT permittivity and Born charges with their ground state (24 atoms, 36 k-points, further k-points of its own for the field's response): 18 s on 16 vCPUs (AMD EPYC).", "phono3py and FourPhonon, phonon Boltzmann transport with three-phonon scattering and randomly sampled four-phonon processes, after a fit of force constants to given forces (24 atoms, 270 three-phonon q-points): 8.3 min on 16 vCPUs (Intel Xeon).", "Together these used 7.2 vCPU-hours."]}}